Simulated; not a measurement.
{"material": "amorphous Ge₀.₉Al₀.₁O₁.₉₅ on 4H-SiC", "family": "amorphous insulators on GaN and silicon carbide", "design": {"channel": "4H-SiC", "host": "Ge", "guest": "Al", "share": 0.1, "nitrogen": 0}, "what": "one periodic stack of amorphous Ge₀.₉Al₀.₁O₁.₉₅ and 4H-SiC(0001), with two interfaces", "formula": "Al4C120Ge33H24O84Si120", "method": "Quenched from the melt with the learned potential PET-MAD, and partly relaxed in r²SCAN with the channel's inner planes held. The barriers use this stack's line-up, HSE06 edges for the channel, and dielectric-dependent PBE0 edges for the vibrating glass. The channel is two mirrored halves, whose backs are capped with hydrogen and face each other across a gap.", "check_against_measurements": {"summary": "Barriers for holes were compared with 18 photoemission values from three groups, mostly of simple oxides on GaN. A change of insulator within one group's values was 0.63 eV off, against 1.03 eV for predicting no change, but among the metal oxides alone it was hardly better than predicting no change. Barriers for electrons failed the same check (1.6 eV off, no better than no change), and oxynitrides, the interface's own dipole and the other properties are unchecked.", "properties": {"barrier for holes": {"bar": "missed, with an error in a change of 0.63 eV, where 0.5 was allowed and predicting no change gives 1.03", "least_change_taken_as_resolved": "0.65 eV"}}, "failed": {"barrier for electrons": "an error in a change of 1.63 eV, against a bar of 0.50 and 1.60 for predicting no change"}}, "caveats": ["The hybrid's gaps of these glasses can miss those of real films by about 2 eV either way. Silica's is 9.9 eV against a measured 8.9 (Afanas'ev and Stesmans, 2000), and MgO's barriers on GaN are 2.3 eV for holes and 0.1 for electrons, against a measured 1.2 and 2.8 (Supardan and colleagues, 2019)."], "caution": "Some of these results are doubtful; see the notes after them.", "quench_ps": 13.8, "barriers_ev": {"electrons": 0.241, "holes": 3.377}, "r2scan_gap_at_one_k_point_ev": 2.385, "largest_force_left_ev_angstrom": 0.098, "structure_from_learned_potential": {"lattice_angstrom": [[9.228, 5.328, 0.0], [-9.228, 5.328, 0.0], [0.0, 0.0, 47.915]], "sites_fractional": [["Si", 0.0018, 0.5036, 0.5715], ["Si", 0.1683, 0.8338, 0.5725], ["Si", 0.0001, 0.0069, 0.5738], ["Si", 0.1682, 0.3384, 0.5719], ["Si", 0.3316, 0.6698, 0.5709], ["Si", 0.3336, 0.1708, 0.5714], ["Si", 0.5034, 0.5093, 0.5734], ["Si", 0.6668, 0.8372, 0.5717], ["Si", 0.5002, 0.004, 0.5722], ["Si", 0.6677, 0.3375, 0.5711], ["Si", 0.8337, 0.6667, 0.5723], ["Si", 0.8341, 0.171, 0.5718], ["C", 0.166, 0.669, 0.5576], ["C", 0.3331, 0.0025, 0.5589], ["C", 0.1668, 0.1698, 0.5593], ["C", 0.3351, 0.5034, 0.5593], ["C", 0.4998, 0.8373, 0.559], ["C", 0.5008, 0.3397, 0.5592], ["C", 0.669, 0.6708, 0.5589], ["C", 0.834, 0.0035, 0.5592], ["C", 0.6673, 0.1694, 0.5588], ["C", 0.8344, 0.5017, 0.5587], ["C", 0.001, 0.8381, 0.5609], ["C", 0.001, 0.3365, 0.5585], ["Si", 0.1664, 0.667, 0.519], ["Si", 0.3331, 0.0, 0.5196], ["Si", 0.1664, 0.1669, 0.5197], ["Si", 0.3336, 0.5002, 0.5196], ["Si", 0.4999, 0.8343, 0.5195], ["Si", 0.5, 0.3349, 0.5196], ["Si", 0.667, 0.6671, 0.5196], ["Si", 0.8336, 0.0005, 0.5197], ["Si", 0.6668, 0.1669, 0.5194], ["Si", 0.8335, 0.5002, 0.5193], ["Si", 0.0001, 0.8346, 0.5203], ["Si", 0.0002, 0.3339, 0.5194], ["C", 0.1667, 0.5, 0.5064], ["C", 0.3333, 0.8333, 0.5064], ["C", 0.1667, 1.0, 0.5064], ["C", 0.3333, 0.3333, 0.5064], ["C", 0.5, 0.6667, 0.5064], ["C", 0.5, 0.1667, 0.5064], ["C", 0.6667, 0.5, 0.5064], ["C", 0.8333, 0.8333, 0.5064], ["C", 0.6667, 1.0, 0.5064], ["C", 0.8333, 0.3333, 0.5064], ["C", 0.0, 0.6667, 0.5064], ["C", 0.0, 0.1667, 0.5064], ["Si", 0.1667, 0.5, 0.4668], ["Si", 0.3333, 0.8333, 0.4668], ["Si", 0.1667, 1.0, 0.4668], ["Si", 0.3333, 0.3333, 0.4668], ["Si", 0.5, 0.6667, 0.4668], ["Si", 0.5, 0.1667, 0.4668], ["Si", 0.6667, 0.5, 0.4668], ["Si", 0.8333, 0.8333, 0.4668], ["Si", 0.6667, 1.0, 0.4668], ["Si", 0.8333, 0.3333, 0.4668], ["Si", 0.0, 0.6667, 0.4668], ["Si", 0.0, 0.1667, 0.4668], ["C", 0.1667, 0.6667, 0.4537], ["C", 0.3333, 0.0, 0.4537], ["C", 0.1667, 0.1667, 0.4537], ["C", 0.3333, 0.5, 0.4537], ["C", 0.5, 0.8333, 0.4537], ["C", 0.5, 0.3333, 0.4537], ["C", 0.6667, 0.6667, 0.4537], ["C", 0.8333, 0.0, 0.4537], ["C", 0.6667, 0.1667, 0.4537], ["C", 0.8333, 0.5, 0.4537], ["C", 0.0, 0.8333, 0.4537], ["C", 0.0, 0.3333, 0.4537], ["Si", 0.1667, 0.6667, 0.4143], ["Si", 0.3333, 0.0, 0.4143], ["Si", 0.1667, 0.1667, 0.4143], ["Si", 0.3333, 0.5, 0.4143], ["Si", 0.5, 0.8333, 0.4143], ["Si", 0.5, 0.3333, 0.4143], ["Si", 0.6667, 0.6667, 0.4143], ["Si", 0.8333, 0.0, 0.4143], ["Si", 0.6667, 0.1667, 0.4143], ["Si", 0.8333, 0.5, 0.4143], ["Si", 0.0, 0.8333, 0.4143], ["Si", 0.0, 0.3333, 0.4143], ["C", 1.0, 0.5, 0.4013], ["C", 0.1667, 0.8333, 0.4013], ["C", 0.0, 0.0, 0.4013], ["C", 0.1667, 0.3333, 0.4013], ["C", 0.3333, 0.6667, 0.4013], ["C", 0.3333, 0.1667, 0.4013], ["C", 0.5, 0.5, 0.4013], ["C", 0.6667, 0.8333, 0.4013], ["C", 0.5, 1.0, 0.4013], ["C", 0.6667, 0.3333, 0.4013], ["C", 0.8333, 0.6667, 0.4013], ["C", 0.8333, 0.1667, 0.4013], ["Si", 1.0, 0.5, 0.3617], ["Si", 0.1667, 0.8333, 0.3617], ["Si", 0.0, 0.0, 0.3617], ["Si", 0.1667, 0.3333, 0.3617], ["Si", 0.3333, 0.6667, 0.3617], ["Si", 0.3333, 0.1667, 0.3617], ["Si", 0.5, 0.5, 0.3617], ["Si", 0.6667, 0.8333, 0.3617], ["Si", 0.5, 1.0, 0.3617], ["Si", 0.6667, 0.3333, 0.3617], ["Si", 0.8333, 0.6667, 0.3617], ["Si", 0.8333, 0.1667, 0.3617], ["C", 0.1667, 0.6667, 0.3486], ["C", 0.3333, 0.0, 0.3486], ["C", 0.1667, 0.1667, 0.3486], ["C", 0.3333, 0.5, 0.3486], ["C", 0.5, 0.8333, 0.3486], ["C", 0.5, 0.3333, 0.3486], ["C", 0.6667, 0.6667, 0.3486], ["C", 0.8333, 0.0, 0.3486], ["C", 0.6667, 0.1667, 0.3486], ["C", 0.8333, 0.5, 0.3486], ["C", 0.0, 0.8333, 0.3486], ["C", 0.0, 0.3333, 0.3486], ["H", 0.1667, 0.6667, 0.3262], ["H", 0.3333, 0.0, 0.3262], ["H", 0.1667, 0.1667, 0.3262], ["H", 0.3333, 0.5, 0.3262], ["H", 0.5, 0.8333, 0.3262], ["H", 0.5, 0.3333, 0.3262], ["H", 0.6667, 0.6667, 0.3262], ["H", 0.8333, 0.0, 0.3262], ["H", 0.6667, 0.1667, 0.3262], ["H", 0.8333, 0.5, 0.3262], ["H", 0.0, 0.8333, 0.3262], ["H", 0.0, 0.3333, 0.3262], ["Si", 0.9995, 0.4971, 0.001], ["Si", 0.1619, 0.8246, 0.0016], ["Si", 0.0087, 0.0009, 0.9989], ["Si", 0.1692, 0.333, 0.9998], ["Si", 0.3348, 0.668, 0.0007], ["Si", 0.3374, 0.1688, 0.001], ["Si", 0.5078, 0.508, 0.9982], ["Si", 0.6675, 0.84, 0.9994], ["Si", 0.4963, 0.0005, 0.9998], ["Si", 0.6669, 0.3344, 0.0001], ["Si", 0.8282, 0.6647, 0.0016], ["Si", 0.8392, 0.1722, 0.9983], ["C", 0.1665, 0.6642, 0.0146], ["C", 0.3295, 0.9966, 0.0132], ["C", 0.1684, 0.166, 0.0136], ["C", 0.3371, 0.5009, 0.0122], ["C", 0.5012, 0.8366, 0.0131], ["C", 0.5029, 0.3377, 0.013], ["C", 0.6671, 0.6728, 0.0136], ["C", 0.8401, 0.0038, 0.0111], ["C", 0.668, 0.1664, 0.0121], ["C", 0.833, 0.4998, 0.0135], ["C", 0.999, 0.8323, 0.0129], ["C", 0.0023, 0.3329, 0.0135], ["Si", 0.1667, 0.6662, 0.0532], ["Si", 0.3327, 0.9991, 0.0526], ["Si", 0.1664, 0.1663, 0.0526], ["Si", 0.3342, 0.4999, 0.052], ["Si", 0.5004, 0.8339, 0.0524], ["Si", 0.5006, 0.3348, 0.0523], ["Si", 0.666, 0.6676, 0.0526], ["Si", 0.8351, 0.001, 0.0517], ["Si", 0.6672, 0.1666, 0.052], ["Si", 0.833, 0.4997, 0.0527], ["Si", 0.9999, 0.8337, 0.0527], ["Si", 0.0003, 0.3329, 0.0525], ["C", 0.1667, 0.5, 0.0656], ["C", 0.3333, 0.8333, 0.0656], ["C", 0.1667, 1.0, 0.0656], ["C", 0.3333, 0.3333, 0.0656], ["C", 0.5, 0.6667, 0.0656], ["C", 0.5, 0.1667, 0.0656], ["C", 0.6667, 0.5, 0.0656], ["C", 0.8333, 0.8333, 0.0656], ["C", 0.6667, 1.0, 0.0656], ["C", 0.8333, 0.3333, 0.0656], ["C", 0.0, 0.6667, 0.0656], ["C", 0.0, 0.1667, 0.0656], ["Si", 0.1667, 0.5, 0.1051], ["Si", 0.3333, 0.8333, 0.1051], ["Si", 0.1667, 1.0, 0.1051], ["Si", 0.3333, 0.3333, 0.1051], ["Si", 0.5, 0.6667, 0.1051], ["Si", 0.5, 0.1667, 0.1051], ["Si", 0.6667, 0.5, 0.1051], ["Si", 0.8333, 0.8333, 0.1051], ["Si", 0.6667, 1.0, 0.1051], ["Si", 0.8333, 0.3333, 0.1051], ["Si", 0.0, 0.6667, 0.1051], ["Si", 0.0, 0.1667, 0.1051], ["C", 0.1667, 0.6667, 0.1183], ["C", 0.3333, 0.0, 0.1183], ["C", 0.1667, 0.1667, 0.1183], ["C", 0.3333, 0.5, 0.1183], ["C", 0.5, 0.8333, 0.1183], ["C", 0.5, 0.3333, 0.1183], ["C", 0.6667, 0.6667, 0.1183], ["C", 0.8333, 0.0, 0.1183], ["C", 0.6667, 0.1667, 0.1183], ["C", 0.8333, 0.5, 0.1183], ["C", 0.0, 0.8333, 0.1183], ["C", 0.0, 0.3333, 0.1183], ["Si", 0.1667, 0.6667, 0.1577], ["Si", 0.3333, 0.0, 0.1577], ["Si", 0.1667, 0.1667, 0.1577], ["Si", 0.3333, 0.5, 0.1577], ["Si", 0.5, 0.8333, 0.1577], ["Si", 0.5, 0.3333, 0.1577], ["Si", 0.6667, 0.6667, 0.1577], ["Si", 0.8333, 0.0, 0.1577], ["Si", 0.6667, 0.1667, 0.1577], ["Si", 0.8333, 0.5, 0.1577], ["Si", 0.0, 0.8333, 0.1577], ["Si", 0.0, 0.3333, 0.1577], ["C", 1.0, 0.5, 0.1707], ["C", 0.1667, 0.8333, 0.1707], ["C", 0.0, 0.0, 0.1707], ["C", 0.1667, 0.3333, 0.1707], ["C", 0.3333, 0.6667, 0.1707], ["C", 0.3333, 0.1667, 0.1707], ["C", 0.5, 0.5, 0.1707], ["C", 0.6667, 0.8333, 0.1707], ["C", 0.5, 1.0, 0.1707], ["C", 0.6667, 0.3333, 0.1707], ["C", 0.8333, 0.6667, 0.1707], ["C", 0.8333, 0.1667, 0.1707], ["Si", 1.0, 0.5, 0.2102], ["Si", 0.1667, 0.8333, 0.2102], ["Si", 0.0, 0.0, 0.2102], ["Si", 0.1667, 0.3333, 0.2102], ["Si", 0.3333, 0.6667, 0.2102], ["Si", 0.3333, 0.1667, 0.2102], ["Si", 0.5, 0.5, 0.2102], ["Si", 0.6667, 0.8333, 0.2102], ["Si", 0.5, 1.0, 0.2102], ["Si", 0.6667, 0.3333, 0.2102], ["Si", 0.8333, 0.6667, 0.2102], ["Si", 0.8333, 0.1667, 0.2102], ["C", 0.1667, 0.6667, 0.2234], ["C", 0.3333, 0.0, 0.2234], ["C", 0.1667, 0.1667, 0.2234], ["C", 0.3333, 0.5, 0.2234], ["C", 0.5, 0.8333, 0.2234], ["C", 0.5, 0.3333, 0.2234], ["C", 0.6667, 0.6667, 0.2234], ["C", 0.8333, 0.0, 0.2234], ["C", 0.6667, 0.1667, 0.2234], ["C", 0.8333, 0.5, 0.2234], ["C", 0.0, 0.8333, 0.2234], ["C", 0.0, 0.3333, 0.2234], ["H", 0.1667, 0.6667, 0.2457], ["H", 0.3333, 0.0, 0.2457], ["H", 0.1667, 0.1667, 0.2457], ["H", 0.3333, 0.5, 0.2457], ["H", 0.5, 0.8333, 0.2457], ["H", 0.5, 0.3333, 0.2457], ["H", 0.6667, 0.6667, 0.2457], ["H", 0.8333, 0.0, 0.2457], ["H", 0.6667, 0.1667, 0.2457], ["H", 0.8333, 0.5, 0.2457], ["H", 0.0, 0.8333, 0.2457], ["H", 0.0, 0.3333, 0.2457], ["O", 0.3209, 0.6686, 0.6048], ["Ge", 0.0602, 0.3221, 0.688], ["O", 0.2734, 0.2252, 0.9161], ["O", 0.7776, 0.0395, 0.9163], ["O", 0.0584, 0.2076, 0.7136], ["O", 0.3257, 0.8335, 0.8657], ["O", 0.0191, 0.6918, 0.8622], ["O", 0.8461, 0.1783, 0.6062], ["O", 0.9422, 0.7697, 0.7643], ["O", 0.4845, 0.0084, 0.9661], ["O", 0.1539, 0.0299, 0.7406], ["O", 0.749, 0.4278, 0.861], ["O", 0.8635, 0.0223, 0.7733], ["Ge", 0.6481, 0.3176, 0.9309], ["O", 0.1189, 0.7333, 0.7083], ["Ge", 0.4944, 0.9383, 0.8491], ["O", 0.432, 0.218, 0.7634], ["O", 0.6595, 0.8386, 0.6056], ["Ge", 0.8468, 0.6048, 0.8471], ["O", 0.5782, 0.9975, 0.6815], ["O", 0.631, 0.7249, 0.9183], ["Ge", 0.4066, 0.9893, 0.9326], ["O", 0.3901, 0.7009, 0.7767], ["O", 0.5019, 0.0232, 0.6066], ["Ge", 0.377, 0.4283, 0.7095], ["Ge", 0.8731, 0.5941, 0.7752], ["Ge", 0.0383, 0.0322, 0.7157], ["O", 0.3517, 0.4944, 0.8973], ["O", 0.6574, 0.3297, 0.6054], ["O", 0.8056, 0.3306, 0.9177], ["O", 0.3838, 0.7305, 0.7072], ["Ge", 0.6317, 0.8805, 0.9302], ["Ge", 0.4343, 0.1943, 0.728], ["O", 0.2815, 0.9039, 0.6628], ["Al", 0.12, 0.9168, 0.7697], ["O", 0.7245, 0.4645, 0.6581], ["O", 0.3528, 0.473, 0.7426], ["Ge", 0.4439, 0.0423, 0.6753], ["O", 0.571, 0.1197, 0.8605], ["Ge", 0.1678, 0.6611, 0.6216], ["O", 0.3383, 0.1704, 0.9675], ["Ge", 0.9142, 0.9587, 0.8032], ["O", 0.8493, 0.1842, 0.9645], ["Ge", 0.6725, 0.4604, 0.6931], ["O", 0.2582, 0.8744, 0.7711], ["O", 0.9997, 0.2229, 0.6571], ["Ge", 0.1744, 0.4738, 0.8981], ["Ge", 0.0524, 0.8546, 0.9408], ["O", 0.4718, 0.4833, 0.7933], ["Ge", 0.9802, 0.5609, 0.7192], ["O", 0.4711, 0.935, 0.813], ["Ge", 0.7353, 0.8325, 0.8433], ["O", 0.324, 0.6751, 0.9673], ["O", 0.0487, 0.0044, 0.9623], ["Ge", 0.5807, 0.6926, 0.629], ["O", 0.1744, 0.6141, 0.6557], ["O", 0.2244, 0.9354, 0.9236], ["O", 0.5965, 0.8536, 0.8583], ["O", 0.3313, 0.246, 0.7072], ["Al", 0.2101, 0.1946, 0.9495], ["O", 0.0071, 0.4959, 0.9675], ["O", 0.0469, 0.3001, 0.9125], ["O", 0.1736, 0.8173, 0.6065], ["Ge", 0.4684, 0.6006, 0.7677], ["Ge", 0.5412, 0.368, 0.7856], ["O", 0.1585, 0.3333, 0.6063], ["Ge", 0.7472, 0.8993, 0.7485], ["O", 0.7265, 0.7234, 0.6507], ["O", 0.0772, 0.9716, 0.6844], ["O", 0.9989, 0.7191, 0.6524], ["O", 0.5018, 0.162, 0.9177], ["O", 0.4688, 0.7005, 0.6528], ["Ge", 0.8197, 0.6355, 0.6418], ["O", 0.5519, 0.2816, 0.8152], ["O", 0.5356, 0.5342, 0.9646], ["Ge", 0.0017, 0.1896, 0.6216], ["O", 0.8992, 0.7572, 0.9213], ["Ge", 0.4104, 0.3685, 0.8988], ["O", 0.4508, 0.3157, 0.8677], ["O", 0.6251, 0.9658, 0.7411], ["O", 0.3455, 0.1741, 0.6058], ["O", 0.604, 0.2921, 0.7101], ["Ge", 0.5023, 0.1802, 0.619], ["Al", 0.1611, 0.6299, 0.9515], ["O", 0.6694, 0.3429, 0.9663], ["O", 0.166, 0.6083, 0.9166], ["O", 0.8504, 0.9191, 0.719], ["O", 0.8908, 0.0075, 0.8379], ["Ge", 0.694, 0.6354, 0.9401], ["O", 0.8318, 0.5809, 0.71], ["Ge", 0.1706, 0.6785, 0.8526], ["O", 0.1692, 0.314, 0.9663], ["O", 0.6087, 0.4564, 0.9185], ["O", 0.6363, 0.7121, 0.752], ["O", 0.7438, 0.7883, 0.8077], ["O", 0.2571, 0.4537, 0.6864], ["Ge", 0.8758, 0.2195, 0.9282], ["O", 0.7555, 0.6945, 0.8598], ["O", 0.8284, 0.6477, 0.6058], ["O", 0.6686, 0.8571, 0.9656], ["Ge", 0.1091, 0.8282, 0.6793], ["O", 0.1328, 0.7847, 0.9667], ["O", 0.8232, 0.6679, 0.9676], ["Ge", 0.3234, 0.7989, 0.7942], ["O", 0.9768, 0.5331, 0.7552], ["O", 0.4719, 0.8776, 0.9195], ["Al", 0.3259, 0.6433, 0.6744], ["O", 0.1467, 0.5099, 0.8638], ["O", 0.0874, 0.9886, 0.8001], ["Ge", 0.5066, 0.9074, 0.7138], ["O", 0.5117, 0.5322, 0.6077], ["O", 0.8664, 0.5767, 0.8116], ["O", 0.5509, 0.5269, 0.6958], ["O", 0.9783, 0.4179, 0.6997], ["O", 0.0012, 0.0321, 0.6083], ["O", 0.6957, 0.4648, 0.7652], ["O", 0.5002, 0.1944, 0.6551], ["Ge", 0.5808, 0.2839, 0.8509], ["O", 0.0132, 0.5149, 0.6057], ["O", 0.4032, 0.0218, 0.7138], ["O", 0.1857, 0.6769, 0.8164]]}, "structure_after_r2scan": {"lattice_angstrom": [[9.228, 5.328, 0.0], [-9.228, 5.328, 0.0], [0.0, 0.0, 47.915]], "sites_fractional": [["Si", 0.0001, 0.4999, 0.5711], ["Si", 0.1668, 0.8301, 0.5726], ["Si", 0.9985, 0.0029, 0.5733], ["Si", 0.1663, 0.3348, 0.5718], ["Si", 0.3305, 0.6666, 0.5709], ["Si", 0.3323, 0.1677, 0.5714], ["Si", 0.5017, 0.5049, 0.5729], ["Si", 0.6653, 0.8334, 0.5718], ["Si", 0.4989, 0.0004, 0.5719], ["Si", 0.666, 0.334, 0.571], ["Si", 0.832, 0.6632, 0.572], ["Si", 0.8324, 0.1677, 0.5714], ["C", 0.165, 0.6662, 0.5576], ["C", 0.3315, 0.9994, 0.5591], ["C", 0.1659, 0.1671, 0.5593], ["C", 0.3336, 0.5004, 0.5593], ["C", 0.4989, 0.8342, 0.5591], ["C", 0.4994, 0.3364, 0.5591], ["C", 0.6679, 0.6679, 0.5589], ["C", 0.8321, 0.0, 0.5591], ["C", 0.666, 0.1666, 0.5587], ["C", 0.8328, 0.4987, 0.5586], ["C", 0.9998, 0.8347, 0.5609], ["C", 0.9996, 0.3336, 0.5584], ["Si", 0.1663, 0.6666, 0.519], ["Si", 0.3327, 0.9994, 0.5196], ["Si", 0.1664, 0.1665, 0.5196], ["Si", 0.3332, 0.4996, 0.5196], ["Si", 0.4998, 0.8338, 0.5195], ["Si", 0.4998, 0.3344, 0.5196], ["Si", 0.6669, 0.6667, 0.5196], ["Si", 0.8331, 0.9997, 0.5196], ["Si", 0.6667, 0.1664, 0.5193], ["Si", 0.8331, 0.4994, 0.5193], ["Si", 0.0, 0.834, 0.5202], ["Si", 1.0, 0.3335, 0.5193], ["C", 0.1667, 0.5, 0.5064], ["C", 0.3333, 0.8333, 0.5064], ["C", 0.1667, 1.0, 0.5064], ["C", 0.3333, 0.3333, 0.5064], ["C", 0.5, 0.6667, 0.5064], ["C", 0.5, 0.1667, 0.5064], ["C", 0.6667, 0.5, 0.5064], ["C", 0.8333, 0.8333, 0.5064], ["C", 0.6667, 1.0, 0.5064], ["C", 0.8333, 0.3333, 0.5064], ["C", 0.0, 0.6667, 0.5064], ["C", 0.0, 0.1667, 0.5064], ["Si", 0.1667, 0.5, 0.4668], ["Si", 0.3333, 0.8333, 0.4668], ["Si", 0.1667, 1.0, 0.4668], ["Si", 0.3333, 0.3333, 0.4668], ["Si", 0.5, 0.6667, 0.4668], ["Si", 0.5, 0.1667, 0.4668], ["Si", 0.6667, 0.5, 0.4668], ["Si", 0.8333, 0.8333, 0.4668], ["Si", 0.6667, 1.0, 0.4668], ["Si", 0.8333, 0.3333, 0.4668], ["Si", 0.0, 0.6667, 0.4668], ["Si", 0.0, 0.1667, 0.4668], ["C", 0.1667, 0.6667, 0.4537], ["C", 0.3333, 0.0, 0.4537], ["C", 0.1667, 0.1667, 0.4537], ["C", 0.3333, 0.5, 0.4537], ["C", 0.5, 0.8333, 0.4537], ["C", 0.5, 0.3333, 0.4537], ["C", 0.6667, 0.6667, 0.4537], ["C", 0.8333, 0.0, 0.4537], ["C", 0.6667, 0.1667, 0.4537], ["C", 0.8333, 0.5, 0.4537], ["C", 0.0, 0.8333, 0.4537], ["C", 0.0, 0.3333, 0.4537], ["Si", 0.1667, 0.6667, 0.4143], ["Si", 0.3333, 0.0, 0.4143], ["Si", 0.1667, 0.1667, 0.4143], ["Si", 0.3333, 0.5, 0.4143], ["Si", 0.5, 0.8333, 0.4143], ["Si", 0.5, 0.3333, 0.4143], ["Si", 0.6667, 0.6667, 0.4143], ["Si", 0.8333, 0.0, 0.4143], ["Si", 0.6667, 0.1667, 0.4143], ["Si", 0.8333, 0.5, 0.4143], ["Si", 0.0, 0.8333, 0.4143], ["Si", 0.0, 0.3333, 0.4143], ["C", 1.0, 0.5, 0.4013], ["C", 0.1667, 0.8333, 0.4013], ["C", 0.0, 0.0, 0.4013], ["C", 0.1667, 0.3333, 0.4013], ["C", 0.3333, 0.6667, 0.4013], ["C", 0.3333, 0.1667, 0.4013], ["C", 0.5, 0.5, 0.4013], ["C", 0.6667, 0.8333, 0.4013], ["C", 0.5, 1.0, 0.4013], ["C", 0.6667, 0.3333, 0.4013], ["C", 0.8333, 0.6667, 0.4013], ["C", 0.8333, 0.1667, 0.4013], ["Si", 1.0, 0.5, 0.3617], ["Si", 0.1667, 0.8333, 0.3617], ["Si", 0.0, 0.0, 0.3617], ["Si", 0.1667, 0.3333, 0.3617], ["Si", 0.3333, 0.6667, 0.3617], ["Si", 0.3333, 0.1667, 0.3617], ["Si", 0.5, 0.5, 0.3617], ["Si", 0.6667, 0.8333, 0.3617], ["Si", 0.5, 1.0, 0.3617], ["Si", 0.6667, 0.3333, 0.3617], ["Si", 0.8333, 0.6667, 0.3617], ["Si", 0.8333, 0.1667, 0.3617], ["C", 0.1667, 0.6667, 0.3486], ["C", 0.3333, 0.0, 0.3486], ["C", 0.1667, 0.1667, 0.3486], ["C", 0.3333, 0.5, 0.3486], ["C", 0.5, 0.8333, 0.3486], ["C", 0.5, 0.3333, 0.3486], ["C", 0.6667, 0.6667, 0.3486], ["C", 0.8333, 0.0, 0.3486], ["C", 0.6667, 0.1667, 0.3486], ["C", 0.8333, 0.5, 0.3486], ["C", 0.0, 0.8333, 0.3486], ["C", 0.0, 0.3333, 0.3486], ["H", 0.1667, 0.6667, 0.3262], ["H", 0.3333, 0.0, 0.3262], ["H", 0.1667, 0.1667, 0.3262], ["H", 0.3333, 0.5, 0.3262], ["H", 0.5, 0.8333, 0.3262], ["H", 0.5, 0.3333, 0.3262], ["H", 0.6667, 0.6667, 0.3262], ["H", 0.8333, 0.0, 0.3262], ["H", 0.6667, 0.1667, 0.3262], ["H", 0.8333, 0.5, 0.3262], ["H", 0.0, 0.8333, 0.3262], ["H", 0.0, 0.3333, 0.3262], ["Si", 0.9995, 0.4965, 0.0007], ["Si", 0.1621, 0.8241, 0.001], ["Si", 0.0093, 0.0002, 0.9987], ["Si", 0.1677, 0.3318, 0.0002], ["Si", 0.3338, 0.6669, 0.0006], ["Si", 0.3379, 0.1679, 0.0011], ["Si", 0.5001, 0.5021, 1.0], ["Si", 0.6667, 0.8369, 0.9996], ["Si", 0.4977, 0.9996, 0.9999], ["Si", 0.6667, 0.3329, 0.0005], ["Si", 0.8251, 0.6611, 0.9997], ["Si", 0.8377, 0.17, 0.9989], ["C", 0.166, 0.6637, 0.0144], ["C", 0.3299, 0.9957, 0.0129], ["C", 0.1685, 0.1652, 0.0136], ["C", 0.3336, 0.4995, 0.013], ["C", 0.5011, 0.8352, 0.013], ["C", 0.5026, 0.3358, 0.0135], ["C", 0.6653, 0.6692, 0.0132], ["C", 0.8391, 0.0017, 0.011], ["C", 0.6676, 0.1656, 0.0124], ["C", 0.8329, 0.4994, 0.013], ["C", 0.9967, 0.8292, 0.0118], ["C", 0.001, 0.3318, 0.0134], ["Si", 0.1665, 0.6661, 0.053], ["Si", 0.3325, 0.9987, 0.0525], ["Si", 0.1664, 0.1661, 0.0526], ["Si", 0.3333, 0.4998, 0.0524], ["Si", 0.5002, 0.8336, 0.0524], ["Si", 0.5005, 0.3342, 0.0526], ["Si", 0.6661, 0.667, 0.0525], ["Si", 0.8351, 0.0006, 0.0517], ["Si", 0.6671, 0.1665, 0.0522], ["Si", 0.8332, 0.5, 0.0524], ["Si", 0.999, 0.8327, 0.0522], ["Si", 0.0001, 0.3328, 0.0525], ["C", 0.1667, 0.5, 0.0656], ["C", 0.3333, 0.8333, 0.0656], ["C", 0.1667, 1.0, 0.0656], ["C", 0.3333, 0.3333, 0.0656], ["C", 0.5, 0.6667, 0.0656], ["C", 0.5, 0.1667, 0.0656], ["C", 0.6667, 0.5, 0.0656], ["C", 0.8333, 0.8333, 0.0656], ["C", 0.6667, 1.0, 0.0656], ["C", 0.8333, 0.3333, 0.0656], ["C", 0.0, 0.6667, 0.0656], ["C", 0.0, 0.1667, 0.0656], ["Si", 0.1667, 0.5, 0.1051], ["Si", 0.3333, 0.8333, 0.1051], ["Si", 0.1667, 1.0, 0.1051], ["Si", 0.3333, 0.3333, 0.1051], ["Si", 0.5, 0.6667, 0.1051], ["Si", 0.5, 0.1667, 0.1051], ["Si", 0.6667, 0.5, 0.1051], ["Si", 0.8333, 0.8333, 0.1051], ["Si", 0.6667, 1.0, 0.1051], ["Si", 0.8333, 0.3333, 0.1051], ["Si", 0.0, 0.6667, 0.1051], ["Si", 0.0, 0.1667, 0.1051], ["C", 0.1667, 0.6667, 0.1183], ["C", 0.3333, 0.0, 0.1183], ["C", 0.1667, 0.1667, 0.1183], ["C", 0.3333, 0.5, 0.1183], ["C", 0.5, 0.8333, 0.1183], ["C", 0.5, 0.3333, 0.1183], ["C", 0.6667, 0.6667, 0.1183], ["C", 0.8333, 0.0, 0.1183], ["C", 0.6667, 0.1667, 0.1183], ["C", 0.8333, 0.5, 0.1183], ["C", 0.0, 0.8333, 0.1183], ["C", 0.0, 0.3333, 0.1183], ["Si", 0.1667, 0.6667, 0.1577], ["Si", 0.3333, 0.0, 0.1577], ["Si", 0.1667, 0.1667, 0.1577], ["Si", 0.3333, 0.5, 0.1577], ["Si", 0.5, 0.8333, 0.1577], ["Si", 0.5, 0.3333, 0.1577], ["Si", 0.6667, 0.6667, 0.1577], ["Si", 0.8333, 0.0, 0.1577], ["Si", 0.6667, 0.1667, 0.1577], ["Si", 0.8333, 0.5, 0.1577], ["Si", 0.0, 0.8333, 0.1577], ["Si", 0.0, 0.3333, 0.1577], ["C", 1.0, 0.5, 0.1707], ["C", 0.1667, 0.8333, 0.1707], ["C", 0.0, 0.0, 0.1707], ["C", 0.1667, 0.3333, 0.1707], ["C", 0.3333, 0.6667, 0.1707], ["C", 0.3333, 0.1667, 0.1707], ["C", 0.5, 0.5, 0.1707], ["C", 0.6667, 0.8333, 0.1707], ["C", 0.5, 1.0, 0.1707], ["C", 0.6667, 0.3333, 0.1707], ["C", 0.8333, 0.6667, 0.1707], ["C", 0.8333, 0.1667, 0.1707], ["Si", 1.0, 0.5, 0.2102], ["Si", 0.1667, 0.8333, 0.2102], ["Si", 0.0, 0.0, 0.2102], ["Si", 0.1667, 0.3333, 0.2102], ["Si", 0.3333, 0.6667, 0.2102], ["Si", 0.3333, 0.1667, 0.2102], ["Si", 0.5, 0.5, 0.2102], ["Si", 0.6667, 0.8333, 0.2102], ["Si", 0.5, 1.0, 0.2102], ["Si", 0.6667, 0.3333, 0.2102], ["Si", 0.8333, 0.6667, 0.2102], ["Si", 0.8333, 0.1667, 0.2102], ["C", 0.1667, 0.6667, 0.2234], ["C", 0.3333, 0.0, 0.2234], ["C", 0.1667, 0.1667, 0.2234], ["C", 0.3333, 0.5, 0.2234], ["C", 0.5, 0.8333, 0.2234], ["C", 0.5, 0.3333, 0.2234], ["C", 0.6667, 0.6667, 0.2234], ["C", 0.8333, 0.0, 0.2234], ["C", 0.6667, 0.1667, 0.2234], ["C", 0.8333, 0.5, 0.2234], ["C", 0.0, 0.8333, 0.2234], ["C", 0.0, 0.3333, 0.2234], ["H", 0.1667, 0.6667, 0.2457], ["H", 0.3333, 0.0, 0.2457], ["H", 0.1667, 0.1667, 0.2457], ["H", 0.3333, 0.5, 0.2457], ["H", 0.5, 0.8333, 0.2457], ["H", 0.5, 0.3333, 0.2457], ["H", 0.6667, 0.6667, 0.2457], ["H", 0.8333, 0.0, 0.2457], ["H", 0.6667, 0.1667, 0.2457], ["H", 0.8333, 0.5, 0.2457], ["H", 0.0, 0.8333, 0.2457], ["H", 0.0, 0.3333, 0.2457], ["O", 0.319, 0.6639, 0.6048], ["Ge", 0.0483, 0.2977, 0.6878], ["O", 0.2646, 0.2083, 0.9168], ["O", 0.7848, 0.0343, 0.9166], ["O", 0.0476, 0.1821, 0.7131], ["O", 0.3057, 0.8013, 0.8648], ["O", 0.9998, 0.6532, 0.8618], ["O", 0.8429, 0.1727, 0.6059], ["O", 0.9212, 0.7374, 0.7648], ["O", 0.4963, 0.0087, 0.9659], ["O", 0.1296, 0.9996, 0.742], ["O", 0.7331, 0.3856, 0.8604], ["O", 0.8353, 0.9865, 0.7756], ["Ge", 0.6563, 0.3157, 0.9313], ["O", 0.1078, 0.7094, 0.7086], ["Ge", 0.4753, 0.8983, 0.8488], ["O", 0.4195, 0.1872, 0.7628], ["O", 0.6571, 0.8301, 0.6059], ["Ge", 0.8272, 0.5642, 0.8472], ["O", 0.5633, 0.9675, 0.6805], ["O", 0.6348, 0.716, 0.9181], ["Ge", 0.4229, 0.9882, 0.9324], ["O", 0.3535, 0.6565, 0.7738], ["O", 0.5003, 0.0175, 0.6065], ["Ge", 0.3625, 0.3946, 0.7082], ["Ge", 0.8534, 0.5617, 0.7754], ["Ge", 0.0186, 0.0036, 0.7166], ["O", 0.3534, 0.4782, 0.8972], ["O", 0.6547, 0.3237, 0.6054], ["O", 0.8148, 0.3301, 0.9184], ["O", 0.3703, 0.7026, 0.7066], ["Ge", 0.6402, 0.8749, 0.9303], ["Ge", 0.4314, 0.1716, 0.7274], ["O", 0.2662, 0.8875, 0.6627], ["Al", 0.0989, 0.8853, 0.7705], ["O", 0.7153, 0.4448, 0.657], ["O", 0.3374, 0.4358, 0.7415], ["Ge", 0.4337, 0.0185, 0.6742], ["O", 0.5502, 0.0807, 0.859], ["Ge", 0.1644, 0.6532, 0.6214], ["O", 0.3433, 0.1743, 0.9676], ["Ge", 0.8899, 0.921, 0.8046], ["O", 0.8434, 0.1773, 0.9648], ["Ge", 0.6633, 0.4374, 0.692], ["O", 0.2368, 0.8432, 0.7728], ["O", 0.9881, 0.2033, 0.6567], ["Ge", 0.1772, 0.4596, 0.8993], ["Ge", 0.0743, 0.8677, 0.9388], ["O", 0.4489, 0.4494, 0.7927], ["Ge", 0.9681, 0.5371, 0.7192], ["O", 0.4575, 0.8853, 0.8124], ["Ge", 0.7126, 0.7892, 0.8447], ["O", 0.3239, 0.6729, 0.9672], ["O", 0.0565, 0.0094, 0.9626], ["Ge", 0.5774, 0.6817, 0.6286], ["O", 0.1701, 0.5994, 0.6551], ["O", 0.2465, 0.9346, 0.9227], ["O", 0.5739, 0.812, 0.8591], ["O", 0.3209, 0.2132, 0.7063], ["Al", 0.2095, 0.1936, 0.9508], ["O", 0.0085, 0.4961, 0.9671], ["O", 0.0494, 0.2879, 0.9136], ["O", 0.1705, 0.8105, 0.6067], ["Ge", 0.4446, 0.5653, 0.7669], ["Ge", 0.5212, 0.3359, 0.7858], ["O", 0.1541, 0.3268, 0.6064], ["Ge", 0.7252, 0.8692, 0.7496], ["O", 0.7198, 0.7056, 0.6508], ["O", 0.0553, 0.9413, 0.6853], ["O", 0.9891, 0.6954, 0.6525], ["O", 0.5161, 0.1602, 0.9169], ["O", 0.4633, 0.6813, 0.653], ["Ge", 0.8114, 0.6175, 0.6411], ["O", 0.5247, 0.2455, 0.8154], ["O", 0.506, 0.5152, 0.9656], ["Ge", 0.9971, 0.1809, 0.6209], ["O", 0.9318, 0.7789, 0.9186], ["Ge", 0.4044, 0.3461, 0.8993], ["O", 0.4399, 0.2888, 0.8681], ["O", 0.6055, 0.9371, 0.7412], ["O", 0.3448, 0.1704, 0.6059], ["O", 0.6, 0.2713, 0.7098], ["Ge", 0.5004, 0.1735, 0.6188], ["Al", 0.1623, 0.6295, 0.9511], ["O", 0.6676, 0.341, 0.9666], ["O", 0.1726, 0.5989, 0.9165], ["O", 0.83, 0.8954, 0.72], ["O", 0.8663, 0.9652, 0.8395], ["Ge", 0.6558, 0.6088, 0.943], ["O", 0.8215, 0.5587, 0.7092], ["Ge", 0.1528, 0.6424, 0.8527], ["O", 0.1699, 0.3158, 0.9666], ["O", 0.5996, 0.4439, 0.9194], ["O", 0.6135, 0.6817, 0.7521], ["O", 0.722, 0.7481, 0.8088], ["O", 0.2454, 0.4261, 0.6854], ["Ge", 0.8792, 0.2138, 0.9291], ["O", 0.7313, 0.6485, 0.8601], ["O", 0.8266, 0.6427, 0.6055], ["O", 0.6663, 0.841, 0.9654], ["Ge", 0.0955, 0.8043, 0.6797], ["O", 0.1381, 0.7868, 0.9661], ["O", 0.8044, 0.6516, 0.9652], ["Ge", 0.3011, 0.7592, 0.7941], ["O", 0.9578, 0.5034, 0.7551], ["O", 0.4836, 0.8744, 0.9186], ["Al", 0.317, 0.6176, 0.6736], ["O", 0.1383, 0.48, 0.8646], ["O", 0.0635, 0.9542, 0.801], ["Ge", 0.4921, 0.8797, 0.7131], ["O", 0.5094, 0.5233, 0.6073], ["O", 0.8458, 0.5374, 0.8116], ["O", 0.5363, 0.4967, 0.6947], ["O", 0.9689, 0.3952, 0.6998], ["O", 0.9984, 0.0252, 0.6079], ["O", 0.6754, 0.4348, 0.7654], ["O", 0.495, 0.1752, 0.6553], ["Ge", 0.561, 0.2464, 0.851], ["O", 0.0102, 0.509, 0.6054], ["O", 0.3956, 0.9986, 0.7133], ["O", 0.1657, 0.6361, 0.8164]]}, "definitions": "The barrier for holes is the channel's valence edge less the insulator's, and that for electrons is the insulator's conduction edge less the channel's. By our own rule, the glass's valence edge passes over one filled level for every 20 anions, which in oxides usually puts it 0.2 to 0.7 eV under the highest, and with nitrogen can put it further. Its conduction edge passes over up to as many empty levels that are spread over fewer than ten atoms.", "notes_on_the_results": {"known_limit": "Against 12 measured cases on GaN and SiC, ten of this method's conduction edges were within about 0.8 eV, as often high as low. MgO's was about 3 eV too low, and that of an oxide of Al and Ti 1.5 eV too high. So a change in the barrier for electrons between insulators was no better than predicting none. "}, "run_times": ["r²SCAN and HSE06 on the channel's crystal (8 atoms): 8 s on 16 vCPUs (Intel Xeon).", "melt, quench and vibrations of the glass with PET-MAD, 6 runs (115 atoms): 907 to 3,920 s each on 4 vCPUs (AMD EPYC, Intel Xeon).", "r²SCAN relaxation of the glass in the DFT code, 6 runs (115 atoms): 128 to 476 s each on 16 vCPUs (AMD EPYC, Intel Xeon).", "levels of the glass in the DFT code, once with HSE06 and twice with dielectric-dependent PBE0, 6 runs (115 atoms): 392 to 1,211 s each on 16 vCPUs (AMD EPYC).", "melt and quench of the insulator on the channel with PET-MAD, 10 runs (289 atoms): 684 to 1,157 s each on 16 vCPUs (AMD EPYC, Intel Xeon).", "r²SCAN relaxation of the stack in the DFT code, 10 runs (385 atoms): 258 to 454 s each on 16 vCPUs (AMD EPYC, Intel Xeon)."]}